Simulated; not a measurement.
{"material": "amorphous Ti₀.₉Hf₀.₁O₂ on monolayer MoS₂", "family": "amorphous insulators on monolayer channels", "design": {"channel": "MoS2", "host": "Ti", "guest": "Hf", "share": 0.1, "nitrogen": 0}, "what": "one periodic stack of amorphous Ti₀.₉Hf₀.₁O₂ and monolayer MoS₂, with two interfaces", "formula": "Hf4Mo12Ti34H8O80S24", "method": "A stack is periodic, with one perfect trigonal prismatic sheet of 12 formula units between the two faces of a film of the insulator. The film was melted and quenched alone by the learned potential PET-MAD, with every mass set to 25 u, and four hydrogens on each face, which extra anions balance (two H₂O in an oxide). Restraints kept it within 21 Å, the anions apart, and each hydrogen on an anion near its face. That potential, with D3's dispersion, laid the sheet on the film and set the stack's height. Then r²SCAN+rVV10 relaxed its atoms for up to about eight steps at Γ, and r²SCAN at one other k-point lined up the sheet and the film's middle by the potentials at their atoms. The insulator's edges are medians over 6 cells of the glass alone, which PET-MAD quenched and r²SCAN relaxed. They are from PBE0 with 1/ε∞ of exact exchange, in one snapshot of PET-MAD's zero-point and 300 K vibrations. The sheet is cut from the 2H crystal, as r²SCAN+rVV10 relaxes that. Its edges are the free sheet's in HSE06, each moved as spin–orbit coupling moves r²SCAN's. The code is our DFT code, but for the crystal, the spin–orbit shifts and the glass's ε∞, which are VASP's.", "check_against_measurements": {"summary": "This method failed its check, against 20 barriers for holes by photoemission on MoS₂ and WS₂ of one or more layers. A change of insulator was 1.31 eV off (root mean square), where 0.5 was allowed and predicting no change gives 1.28. The values were 1.0 eV off, and the worst, one each of TiO₂ and ZnO, 2.5 eV. Three changes of channel on silica were 0.95 eV off, against 0.57. Six conduction edges by internal photoemission were from 0.4 eV too low to 1.4 eV too high. These figures are from before hydrogen was tethered to the anions in the melt. The channel's gap, which the barrier for electrons subtracts, is unchecked, as are the density, the permittivity and the bonds.", "properties": {}}, "caveats": ["The barriers rest on the dipoles of the film's faces, which the potential and the assumed amount of hydrogen set, and the standard errors leave that out. The potential feels no long-range field, and nothing keeps a film unpolarised. So a stack's barriers are for the film's middle, between faces whose own can differ by 2 eV. An insulator that is grown on a sheet may meet it quite differently, and its screening of the sheet's gap isn't included.", "A stack has a gap if r²SCAN gives it over 0.3 eV at its one k-point. The others are averaged in, and the mean is unsound if they are the majority.", "By our own rule, a cell is partly crystallised if its cations' strongest Bragg peak is over half a perfect crystal's. Glassy ones have 0.15 to 0.4 of it, and some lie between.", "The hybrid's gaps of these glasses can miss those of real films by about 2 eV either way. Silica's is 9.9 eV against a measured 8.9 (Afanas'ev and Stesmans, 2000).", "The quick quench leaves defects in some films, such as molecules of water, or silicon with under four anions."], "against_photoemission": "This very pair wasn't compared. In the check's TiO₂ on monolayer MoS₂, the barrier for holes is within 0.1 eV of one group's measured value. In the check's TiO₂ on multilayer MoS₂, the barrier for holes is 2.49 eV above one group's measured value. Those two groups' measurements conflict by about 2.5 eV, once the calculated change with thickness is allowed for. This design may miss by another amount.", "this_stack": {"electron_barrier_ev": 1.066, "hole_barrier_ev": 1.517, "r2scan_gap_at_one_k_point_ev": 2.139}, "mean_of_all_stacks": {"electron_barrier_ev": 0.544, "hole_barrier_ev": 2.038, "percent_with_a_gap": 100.0}, "partly_crystallised": false, "strongest_bragg_peak_of_the_cations": 0.278, "closest_pair_across_without_hydrogen": {"atoms": "S–O", "angstrom": 3.12}, "hydrogens_on_no_anion": 0, "oxygens_with_two_or_more_hydrogens": 2, "quench_ps": 15.3, "structure_from_learned_potential": {"lattice_angstrom": [[11.0, 0.0, 0.0], [-5.5, 9.526, 0.0], [0.0, 0.0, 24.565]], "sites_fractional": [["Mo", 0.161, 0.6581, 0.0635], ["S", 0.8267, 0.3245, 0.0007], ["S", 0.8268, 0.3247, 0.1273], ["Mo", 0.3267, 0.992, 0.0641], ["S", 0.9936, 0.6588, 0.0008], ["S", 0.9945, 0.6589, 0.1263], ["Mo", 0.1601, 0.1586, 0.0639], ["S", 0.8271, 0.8245, 0.0017], ["S", 0.8263, 0.8249, 0.1275], ["Mo", 0.3251, 0.4901, 0.0629], ["S", 0.9933, 0.1581, 0.0007], ["S", 0.9938, 0.1591, 0.1273], ["Mo", 0.4928, 0.8258, 0.0632], ["S", 0.1591, 0.4909, 0.0002], ["S", 0.1605, 0.4919, 0.1268], ["Mo", 0.4926, 0.3243, 0.064], ["S", 0.1602, 0.992, 0.0008], ["S", 0.161, 0.9934, 0.1275], ["Mo", 0.6597, 0.6574, 0.0638], ["S", 0.3264, 0.3238, 0.0003], ["S", 0.3264, 0.3255, 0.127], ["Mo", 0.8268, 0.9921, 0.0643], ["S", 0.4935, 0.6584, 0.0001], ["S", 0.4914, 0.6577, 0.1252], ["Mo", 0.66, 0.1586, 0.0641], ["S", 0.3263, 0.8259, 0.0003], ["S", 0.3267, 0.8252, 0.1269], ["Mo", 0.8266, 0.4908, 0.0638], ["S", 0.4933, 0.1584, 0.0008], ["S", 0.4933, 0.1586, 0.1274], ["Mo", 0.9946, 0.8262, 0.0643], ["S", 0.6596, 0.491, 0.0007], ["S", 0.6596, 0.4912, 0.1272], ["Mo", 0.9935, 0.325, 0.0639], ["S", 0.6609, 0.9928, 0.0005], ["S", 0.6592, 0.9917, 0.1272], ["O", 0.5939, 0.9833, 0.278], ["O", 0.7203, 0.2958, 0.2998], ["Ti", 0.6399, 0.7815, 0.5296], ["O", 0.6649, 0.6153, 0.409], ["O", 0.7839, 0.8332, 0.601], ["Ti", 0.7244, 0.5325, 0.4748], ["O", 0.292, 0.2671, 0.6456], ["Ti", 0.7922, 0.7561, 0.3625], ["Ti", 0.707, 0.1323, 0.3258], ["O", 0.8526, 0.2988, 0.718], ["O", 0.8118, 0.0436, 0.7883], ["Ti", 0.4846, 0.8098, 0.431], ["O", 0.9244, 0.6745, 0.4429], ["O", 0.8568, 0.8976, 0.4181], ["Ti", 0.9703, 0.863, 0.4704], ["O", 0.5197, 0.4499, 0.48], ["Ti", 0.6762, 0.4061, 0.3417], ["O", 0.1982, 0.7524, 0.617], ["O", 0.8588, 0.9116, 0.8844], ["O", 0.2834, 0.4233, 0.4574], ["O", 0.2754, 0.0269, 0.7696], ["O", 0.1732, 0.4371, 0.6837], ["O", 0.5596, 0.1636, 0.379], ["Ti", 0.3855, 0.488, 0.5317], ["O", 0.6547, 0.9216, 0.4759], ["O", 0.4983, 0.354, 0.5789], ["O", 0.8482, 0.2041, 0.6042], ["Ti", 0.8457, 0.0382, 0.6217], ["Ti", 0.2227, 0.6675, 0.6773], ["O", 0.5906, 0.9283, 0.3754], ["O", 0.6915, 0.7908, 0.318], ["O", 0.1886, 0.2255, 0.751], ["O", 0.6395, 0.9246, 0.5788], ["O", 0.9702, 0.5509, 0.2474], ["O", 0.4378, 0.112, 0.6722], ["Ti", 0.5799, 0.7684, 0.6443], ["O", 0.9432, 0.4376, 0.5132], ["O", 0.6419, 0.68, 0.6885], ["O", 0.3987, 0.8776, 0.5345], ["O", 0.5282, 0.6331, 0.5779], ["O", 0.0506, 0.5923, 0.7155], ["O", 0.9553, 0.4559, 0.6263], ["Hf", 0.7882, 0.3466, 0.57], ["O", 0.282, 0.0358, 0.3339], ["O", 0.2611, 0.4183, 0.3496], ["Ti", 0.1078, 0.4679, 0.4928], ["O", 0.4931, 0.099, 0.4765], ["O", 0.9703, 0.9176, 0.778], ["O", 0.7941, 0.5501, 0.55], ["O", 0.7516, 0.1689, 0.5016], ["O", 0.9828, 0.8501, 0.3354], ["O", 0.7612, 0.5234, 0.7468], ["Ti", 0.7539, 0.097, 0.732], ["O", 0.1229, 0.9937, 0.6686], ["Ti", 0.576, 0.0303, 0.5377], ["O", 0.7985, 0.1906, 0.4006], ["O", 0.2736, 0.2716, 0.5347], ["O", 0.2366, 0.5016, 0.5499], ["Ti", 0.1279, 0.9875, 0.2957], ["O", 0.7756, 0.7386, 0.5055], ["Ti", 0.512, 0.2935, 0.6489], ["Ti", 0.4402, 0.2331, 0.5224], ["O", 0.9346, 0.1335, 0.6857], ["Ti", 0.5967, 0.5688, 0.7458], ["O", 0.5892, 0.8465, 0.8352], ["O", 0.0158, 0.0901, 0.5912], ["O", 0.6931, 0.6914, 0.8013], ["O", 0.7439, 0.4196, 0.4128], ["O", 0.4381, 0.6631, 0.3808], ["Ti", 0.9798, 0.3223, 0.6665], ["Ti", 0.4049, 0.0044, 0.7315], ["O", 0.1502, 0.691, 0.5019], ["O", 0.0286, 0.2709, 0.4849], ["O", 0.1481, 0.903, 0.4402], ["O", 0.4117, 0.5217, 0.758], ["O", 0.3355, 0.7107, 0.2997], ["O", 0.5797, 0.1648, 0.5787], ["O", 0.8774, 0.1566, 0.3078], ["Ti", 0.178, 0.2249, 0.4673], ["O", 0.8999, 0.6751, 0.6489], ["O", 0.5179, 0.6819, 0.2457], ["O", 0.0323, 0.8355, 0.5461], ["O", 0.5053, 0.3877, 0.3466], ["Ti", 0.8095, 0.8808, 0.8133], ["Ti", 0.1115, 0.7101, 0.4305], ["O", 0.1172, 0.1469, 0.2815], ["Ti", 0.5299, 0.8162, 0.31], ["Ti", 0.2259, 0.5695, 0.3466], ["O", 0.326, 0.1927, 0.4439], ["O", 0.0229, 0.0457, 0.4885], ["O", 0.4952, 0.3872, 0.7072], ["Ti", 0.1289, 0.0371, 0.7411], ["O", 0.6564, 0.3406, 0.5015], ["O", 0.0513, 0.1739, 0.395], ["O", 0.7994, 0.5942, 0.3195], ["Hf", 0.4472, 0.4852, 0.4018], ["Ti", 0.6757, 0.233, 0.4421], ["O", 0.6834, 0.9488, 0.6794], ["O", 0.0767, 0.4261, 0.3032], ["O", 0.3359, 0.8407, 0.4188], ["Ti", 0.299, 0.3762, 0.7114], ["Ti", 0.9953, 0.6909, 0.2951], ["O", 0.1451, 0.5504, 0.4205], ["Ti", 0.0674, 0.2455, 0.3261], ["Ti", 0.2227, 0.8384, 0.5535], ["Hf", 0.3544, 0.0399, 0.4074], ["O", 0.0972, 0.6732, 0.3488], ["Ti", 0.8789, 0.5235, 0.6857], ["Ti", 0.8679, 0.7251, 0.5833], ["O", 0.5794, 0.058, 0.7591], ["O", 0.4025, 0.6896, 0.6596], ["O", 0.2921, 0.0548, 0.5593], ["Hf", 0.8684, 0.0921, 0.4493], ["Ti", 0.1833, 0.1073, 0.6082], ["O", 0.7045, 0.3805, 0.6459], ["O", 0.1006, 0.846, 0.2496], ["O", 0.4803, 0.67, 0.4843], ["O", 0.3131, 0.8157, 0.7211], ["H", 0.9809, 0.561, 0.2085], ["H", 0.5919, 0.661, 0.2394], ["H", 0.0129, 0.4449, 0.281], ["H", 0.436, 0.6204, 0.2248], ["H", 0.7856, 0.9043, 0.908], ["H", 0.5187, 0.7546, 0.8229], ["H", 0.5734, 0.9149, 0.8161], ["H", 0.82, 0.5786, 0.7767]]}, "structure_after_r2scan": {"lattice_angstrom": [[11.0, 0.0, 0.0], [-5.5, 9.526, 0.0], [0.0, 0.0, 24.565]], "sites_fractional": [["Mo", 0.1048, 0.6404, 0.0664], ["S", 0.7705, 0.3067, 0.0031], ["S", 0.7711, 0.307, 0.1304], ["Mo", 0.2704, 0.9735, 0.0666], ["S", 0.9376, 0.6406, 0.003], ["S", 0.9379, 0.6406, 0.1295], ["Mo", 0.1039, 0.1401, 0.0664], ["S", 0.7702, 0.8063, 0.0037], ["S", 0.7706, 0.8067, 0.1305], ["Mo", 0.2696, 0.4721, 0.0659], ["S", 0.9369, 0.1399, 0.003], ["S", 0.9376, 0.1404, 0.1304], ["Mo", 0.4374, 0.8079, 0.0661], ["S", 0.1033, 0.473, 0.0027], ["S", 0.1044, 0.4732, 0.1299], ["Mo", 0.4373, 0.3067, 0.0667], ["S", 0.1037, 0.9733, 0.0028], ["S", 0.1043, 0.9745, 0.1301], ["Mo", 0.604, 0.6396, 0.0667], ["S", 0.2707, 0.3059, 0.0027], ["S", 0.2704, 0.3067, 0.13], ["Mo", 0.7705, 0.9736, 0.067], ["S", 0.4376, 0.6402, 0.0027], ["S", 0.435, 0.6394, 0.1286], ["Mo", 0.6042, 0.1402, 0.0669], ["S", 0.2708, 0.8074, 0.0027], ["S", 0.2711, 0.8071, 0.1302], ["Mo", 0.7707, 0.4734, 0.0665], ["S", 0.4376, 0.1401, 0.0032], ["S", 0.437, 0.1399, 0.1304], ["Mo", 0.9378, 0.8075, 0.0667], ["S", 0.6041, 0.4733, 0.003], ["S", 0.6041, 0.4731, 0.1304], ["Mo", 0.9372, 0.3067, 0.0666], ["S", 0.6049, 0.9744, 0.003], ["S", 0.6036, 0.9734, 0.1303], ["O", 0.6119, 0.9829, 0.275], ["O", 0.7314, 0.2955, 0.2986], ["Ti", 0.6564, 0.789, 0.5281], ["O", 0.6797, 0.6175, 0.4078], ["O", 0.7993, 0.8407, 0.5995], ["Ti", 0.7402, 0.5373, 0.4727], ["O", 0.3065, 0.2805, 0.6437], ["Ti", 0.8111, 0.7592, 0.3621], ["Ti", 0.7204, 0.1313, 0.3241], ["O", 0.8655, 0.3035, 0.7177], ["O", 0.8185, 0.0432, 0.7876], ["Ti", 0.5021, 0.8124, 0.4288], ["O", 0.9405, 0.6811, 0.4407], ["O", 0.8739, 0.9016, 0.4173], ["Ti", 0.9864, 0.8678, 0.4695], ["O", 0.5355, 0.455, 0.4792], ["Ti", 0.6942, 0.411, 0.3397], ["O", 0.2087, 0.7573, 0.6158], ["O", 0.8956, 0.921, 0.8834], ["O", 0.2997, 0.4283, 0.4562], ["O", 0.2927, 0.0397, 0.7683], ["O", 0.1847, 0.4439, 0.6835], ["O", 0.5747, 0.163, 0.3784], ["Ti", 0.4031, 0.4934, 0.5307], ["O", 0.6712, 0.9265, 0.4734], ["O", 0.5139, 0.3617, 0.5775], ["O", 0.8605, 0.2093, 0.6036], ["Ti", 0.8595, 0.0442, 0.6206], ["Ti", 0.2349, 0.6736, 0.6762], ["O", 0.6063, 0.9316, 0.3724], ["O", 0.714, 0.7984, 0.3179], ["O", 0.2015, 0.2349, 0.7503], ["O", 0.6545, 0.9303, 0.5768], ["O", 0.9866, 0.5494, 0.2493], ["O", 0.4455, 0.1194, 0.6684], ["Ti", 0.5921, 0.7722, 0.6425], ["O", 0.9605, 0.4424, 0.5125], ["O", 0.6542, 0.6835, 0.6865], ["O", 0.4126, 0.8841, 0.5353], ["O", 0.5443, 0.6396, 0.577], ["O", 0.0631, 0.5985, 0.7146], ["O", 0.9688, 0.4612, 0.6258], ["Hf", 0.805, 0.3531, 0.5685], ["O", 0.2996, 0.0382, 0.3329], ["O", 0.2778, 0.4204, 0.3486], ["Ti", 0.1251, 0.4723, 0.4915], ["O", 0.5075, 0.105, 0.476], ["O", 0.986, 0.9259, 0.7747], ["O", 0.8099, 0.5559, 0.548], ["O", 0.7662, 0.1735, 0.5002], ["O", 0.0032, 0.8546, 0.3353], ["O", 0.7736, 0.5292, 0.7466], ["Ti", 0.765, 0.1002, 0.7308], ["O", 0.1407, 0.0033, 0.667], ["Ti", 0.5896, 0.0371, 0.5365], ["O", 0.8133, 0.1929, 0.3991], ["O", 0.2902, 0.2775, 0.5331], ["O", 0.2528, 0.5058, 0.5487], ["Ti", 0.1459, 0.9913, 0.2946], ["O", 0.7912, 0.7446, 0.5044], ["Ti", 0.527, 0.3037, 0.6481], ["Ti", 0.4577, 0.2391, 0.521], ["O", 0.9476, 0.1378, 0.6849], ["Ti", 0.6099, 0.5765, 0.7452], ["O", 0.6174, 0.8546, 0.8504], ["O", 0.0309, 0.0979, 0.5901], ["O", 0.7071, 0.7046, 0.7991], ["O", 0.7619, 0.4235, 0.4108], ["O", 0.4554, 0.6646, 0.3794], ["Ti", 0.9919, 0.3273, 0.6663], ["Ti", 0.417, 0.014, 0.7283], ["O", 0.165, 0.6964, 0.5008], ["O", 0.0447, 0.2755, 0.4836], ["O", 0.1664, 0.9087, 0.4403], ["O", 0.4257, 0.5297, 0.7569], ["O", 0.3526, 0.7131, 0.2982], ["O", 0.5932, 0.1725, 0.5767], ["O", 0.8926, 0.1608, 0.3065], ["Ti", 0.1939, 0.2299, 0.4662], ["O", 0.9116, 0.6798, 0.6479], ["O", 0.5383, 0.6697, 0.2488], ["O", 0.0463, 0.8408, 0.545], ["O", 0.5218, 0.3882, 0.3454], ["Ti", 0.8304, 0.8899, 0.8141], ["Ti", 0.1299, 0.7164, 0.4292], ["O", 0.133, 0.149, 0.2803], ["Ti", 0.5469, 0.8165, 0.308], ["Ti", 0.243, 0.572, 0.3453], ["O", 0.3439, 0.2003, 0.4417], ["O", 0.0403, 0.0514, 0.487], ["O", 0.5081, 0.3928, 0.7073], ["Ti", 0.1452, 0.0479, 0.7392], ["O", 0.6728, 0.3463, 0.4995], ["O", 0.0658, 0.1785, 0.3933], ["O", 0.8176, 0.6002, 0.3185], ["Hf", 0.4617, 0.4845, 0.4], ["Ti", 0.6918, 0.2371, 0.44], ["O", 0.6955, 0.954, 0.6777], ["O", 0.0929, 0.4297, 0.3028], ["O", 0.354, 0.8455, 0.4181], ["Ti", 0.3121, 0.3841, 0.7101], ["Ti", 0.014, 0.6955, 0.2947], ["O", 0.1635, 0.5561, 0.4198], ["Ti", 0.0831, 0.2489, 0.3245], ["Ti", 0.2363, 0.8446, 0.5524], ["Hf", 0.3704, 0.0445, 0.4067], ["O", 0.1171, 0.6796, 0.3482], ["Ti", 0.8911, 0.5289, 0.6854], ["Ti", 0.8816, 0.73, 0.5823], ["O", 0.5926, 0.0724, 0.7548], ["O", 0.4141, 0.6947, 0.6576], ["O", 0.3064, 0.0621, 0.5579], ["Hf", 0.8849, 0.0976, 0.4478], ["Ti", 0.1997, 0.1178, 0.6067], ["O", 0.719, 0.3868, 0.6446], ["O", 0.1162, 0.8484, 0.2487], ["O", 0.4951, 0.6767, 0.4839], ["O", 0.3252, 0.8249, 0.7187], ["H", 0.9494, 0.528, 0.2129], ["H", 0.6294, 0.6819, 0.2402], ["H", 0.0323, 0.4525, 0.2795], ["H", 0.4826, 0.6442, 0.2157], ["H", 0.8249, 0.9011, 0.9108], ["H", 0.5473, 0.7636, 0.8367], ["H", 0.5948, 0.921, 0.8341], ["H", 0.8335, 0.5813, 0.7768]]}, "definitions": "The barrier for holes is the channel's valence edge less the insulator's, and that for electrons is the insulator's conduction edge less the channel's. By our own rule, the glass's valence edge passes over one filled level for every 20 anions, which in oxides usually puts it 0.2 to 0.7 eV under the highest, and with nitrogen can put it further. Its conduction edge passes over up to as many empty levels that are spread over fewer than ten atoms.", "run_times": ["r²SCAN and HSE06 on the channel in our DFT code, 2 runs (3 to 12 atoms): 8 to 30 s each on 16 vCPUs (AMD EPYC, Intel Xeon).", "melt, quench and vibrations of the glass with PET-MAD, 6 runs (102 atoms): 2,514 to 2,715 s each on 4 vCPUs (AMD EPYC).", "r²SCAN relaxation of the glass in our DFT code, 6 runs (102 atoms): 183 to 696 s each on 16 vCPUs (AMD EPYC, Intel Xeon).", "levels of the glass in our DFT code, once with HSE06 and twice with dielectric-dependent PBE0, 6 runs (102 atoms): 294 to 531 s each on 16 vCPUs (AMD EPYC, Intel Xeon).", "melt and quench of the film with PET-MAD, 16 runs (126 atoms): 794 to 2,657 s each on 4 vCPUs (AMD EPYC, Intel Xeon).", "relaxation of the sheet on the film with PET-MAD and D3, 16 runs (162 atoms): 258 to 628 s each on 4 vCPUs (AMD EPYC, Intel Xeon).", "r²SCAN+rVV10 relaxation of the stack in our DFT code, 16 runs (162 atoms): 73 to 143 s each on 16 vCPUs (AMD EPYC, Intel Xeon)."]}